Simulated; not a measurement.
{"formula": "Na2AgTiF8", "space_group": "Cmmm", "property": "magnetic ground state among collinear orders", "method": {"name": "r²SCAN", "program": "dft", "known_error": "On insulators without a U in our tests, it told rightly whether a magnet has a net moment or is an antiferromagnet in 124 of 135, missed measured ordered moments by 0.4 μB on average, and gave an order to 9 of 22 that really have none. Its competing phases and elements may have used any of our builds. Put on one zero, their energies agreed within 0.13 meV per atom in nine of ten, but about one magnetic run in fifty ended in another state."}, "notes": ["The moments are spins alone, and a site's is that within a sphere whose radius is about 0.4 of its atom's shortest bond.", "A label such as F1 counts that element's sites, in the structure's order."], "caution": "Some of these results are doubtful; see the notes after them.", "values": {"magnetic_order": "antiferromagnetic", "kind_of_order_is_decided_in_this_method": true, "net_moment_μB_per_formula_unit": 0.0, "site_moments_μB": {"Ag": [0.52, -0.52], "F1": [0.12, -0.12]}, "list_of_orders": [{"order": "the ground state's order (spins opposed in half of the Ag–Ag pairs at 4.93 Å and all at 6.85 Å)", "energy_meV_per_magnetic_atom": -9.5}, {"order": "spins opposed in half of the Ag–Ag pairs at 4.93 Å and none at 6.85 Å", "energy_meV_per_magnetic_atom": -5.1}, {"order": "spins opposed in all of the Ag–Ag pairs at 4.93 Å and all at 6.85 Å", "energy_meV_per_magnetic_atom": -4.6}, {"order": "spins opposed in none of the Ag–Ag pairs at 4.93 Å and all at 6.85 Å", "energy_meV_per_magnetic_atom": -4.5}, {"order": "parallel spins", "energy_meV_per_magnetic_atom": 0}]}, "structure": {"cell": {"a": 6.825, "b": 7.115, "c": 6.854}, "sites": [["Na", "4k", 0, 0, 0.2531], ["Ag", "2b", 0.5, 0, 0], ["Ti", "2c", 0.5, 0, 0.5], ["F", "4g", 0.2072, 0, 0], ["F", "4h", 0.2273, 0, 0.5], ["F", "8n", 0, 0.319, 0.2994]], "relaxed_in": "r²SCAN", "starting_structure": "a calculated one from the Alexandria database"}, "ground_state": {"method": "r²SCAN", "program": "dft", "energy_above_hull_meV_per_atom": 37}, "notes_on_the_results": {"notes": ["By their coarse meshes of k-points, the list's energies can be several meV off.", "Spins are opposed in half of the Ag–Ag pairs at 4.93 Å and in all at 6.82 Å. The spins form alternating (111) layers, 4.0 Å apart.", "This is the lowest state found from seven collinear starts. The list's distances and energies, per Ag, are from rougher runs with fewer k-points, on the structure relaxed from parallel spins. With the full k-points, and relaxed only where that promised a gain, this state lies 9.5 meV per Ag below parallel spins. Relaxing this order promised next to no gain, so its structure is the one to which the parallel start relaxed. The list leaves out further states, from −0.2 up.", "Without a U, the gap in r²SCAN of a compound with moments on an open d shell can be several times too narrow."]}}